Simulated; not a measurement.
{"formula": "CuIrS2", "space_group": "P2_1/m", "property": "lattice thermal conductivity", "of": {"temperature_K": 300}, "method": {"name": "harmonic phonons by finite displacements in r²SCAN", "program": "Our DFT code for the forces and phonopy 4.13 for the interpolation, with our own scripts for the force constants and sums", "known_error": "In our tests of r²SCAN, 11 of 136 crystals with a measured structure had an imaginary mode, and in 7 crystals whose lowest mode was at 20i to 73i cm⁻¹, VASP's lay within 9 cm⁻¹ of it."}, "notes": ["Wavevectors q are in the reciprocal axes of the conventional cell.", "The values leave out spin–orbit coupling.", "The remaining notes are on the crystal's structure and ground state.", "r²SCAN puts Cu's and Ag's filled d levels too high, so such a compound's gap is typically 0.6 to 1.1 eV too narrow, and can close."], "structure": {"cell": {"a": 6.198, "b": 3.582, "c": 6.909, "beta": 107.37}, "sites": [["Cu", "2e", 0.1994, 0.25, 0.0029], ["Ir", "2e", 0.7494, 0.25, 0.4919], ["S", "2e", 0.1353, 0.25, 0.6799], ["S", "2e", 0.3504, 0.25, 0.3259]], "relaxed_in": "r²SCAN", "starting_structure": "a calculated one from the Alexandria database"}, "values": {"conductivity_W_per_m_K": null}, "ground_state": {"method": "r²SCAN", "program": "our DFT code", "energy_above_hull_meV_per_atom": 51, "magnetic_order": "none"}, "notes_on_the_results": {"notes": ["No conductivity was calculated, since the Boltzmann equation needs every phonon to be real.", "There are imaginary modes at 1 of the 8 wavevectors that were calculated. The lowest calculated mode is 16i cm⁻¹ at q = (1/2, 1/2, 1/2). It has 90% of its kinetic energy on Cu. Cu moves furthest. So the crystal would probably distort at 0 K, unless zero-point motion prevents it. Heat can make such a structure stable, which harmonic phonons can't show."]}, "run_times": {"this_property": ["Our DFT code, r²SCAN single point, 17 runs (8 atoms, 192 k-points): 22 to 37 s each on 4 vCPUs (Intel Xeon), summing to 9.7 min.", "Our DFT code, r²SCAN single point, 48 runs (16 atoms, 96 k-points): 8 to 39 s each on 16 vCPUs, summing to 17 min.", "Our DFT code, r²SCAN DFPT permittivity and Born charges with their ground state (8 atoms, 160 k-points, further k-points of its own for the field's response): 71 s on 16 vCPUs (Intel Xeon).", "phonopy, phonon spectrum and thermal properties from given force constants (8 atoms): 3 s on 4 vCPUs (AMD EPYC).", "phonopy, phonon density of states from given force constants (8 atoms): 2 s on 4 vCPUs (AMD EPYC).", "Together these used 5.6 vCPU-hours."]}}